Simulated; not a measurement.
{"formula": "CaRhAu", "space_group": "Imma", "property": "relaxed structure and formation energy", "method": {"name": "r²SCAN", "program": "our DFT code", "known_error": "On alloys and other crystals with few anions or none in our tests, it missed measured formation enthalpies by 0.05 eV per atom and volumes by 1.5% on average. Its competing phases and elements may have used any of our builds. Put on one zero, their energies agreed within 0.13 meV per atom in nine of ten, but about one magnetic run in fifty ended in another state."}, "notes": ["A learned potential took the relaxation's first steps, and DFT finished it. No distortion of lower symmetry was looked for, except any that an order of spins or orbitals brings, so the crystal may be unstable against one.", "The values with spin–orbit coupling rest on a further run, with no atom moved. All the others leave it out. In our tests on six compounds, our DFT code and VASP differed by 0.01 eV per atom on average in the coupling's effect on the formation energy.", "The hull is built from a list of measured and predicted phases of these elements, in the same method. Most of those were relaxed by a learned potential and then loosely by DFT, which in a few left the potential's cell as it was.", "In our tests the cohesive energies of 22 transition metals missed by 0.4 eV per atom on average, and a compound carries its elements' errors in proportion.", "The states at the Fermi level are averaged over about 0.1 eV.", "The formation energy is relative to fcc Ca, fcc Rh and fcc Au.", "Our list of phases has no other structure of this formula, so none was compared."], "values": {"formation_energy_eV_per_atom": -0.585, "energy_above_hull_meV_per_atom": 21, "cohesive_energy_eV_per_atom": 4.23, "band_gap_eV": 0.0, "states_at_fermi_level_per_eV_per_atom": 0.69, "unenhanced_sommerfeld_coefficient_mJ_per_K2_per_mol_of_atoms": 1.62, "density_g_per_cm3": 9.81, "volume_Å3_per_atom": 19.19, "magnetic_order": "none", "formation_energy_with_spin_orbit_eV_per_atom": -0.604, "band_gap_with_spin_orbit_eV": 0.0, "states_at_fermi_level_with_spin_orbit_per_eV_per_atom": 0.68, "dimensions_of_bonding": 3, "is_polar": false, "nearest_neighbours_Å": {"Rh–Rh": 2.71, "Rh–Au": 2.72, "Ca–Rh": 3.12}, "neighbours": {"Ca": "6 Rh (2 at 3.12 and 4 at 3.25 Å), 6 Au (4 at 3.17 and 2 at 3.24 Å) and 4 Ca (2 at 3.31 and 2 at 3.38 Å)", "Rh": "2 Rh at 2.71 Å, 4 Au at 2.72 Å and 6 Ca (2 at 3.12 and 4 at 3.25 Å) [icosahedron]", "Au": "4 Rh at 2.72 Å, 2 Au at 2.78 Å and 6 Ca (4 at 3.17 and 2 at 3.24 Å) [icosahedron]"}, "lowest_mixture_of_other_formulas": [{"formula": "Ca2Rh3Au", "space_group": "R-3m", "share_of_atoms": 0.571, "formation_energy_eV_per_atom": -0.526, "structure_is_by_analogy": true}, {"formula": "Ca3Au5", "space_group": "P-62m", "share_of_atoms": 0.381, "formation_energy_eV_per_atom": -0.8, "structure_is_from": "Alexandria"}, {"formula": "Rh", "share_of_atoms": 0.048}], "energy_above_that_mixture_meV_per_atom": 21}, "structure": {"cell": {"a": 5.415, "b": 5.561, "c": 7.647}, "sites": [["Ca", "4e", 0, 0.25, 0.6172], ["Rh", "4c", 0.25, 0.25, 0.25], ["Au", "4a", 0, 0, 0]], "relaxed_in": "r²SCAN", "before_relaxation": {"source": "a calculated one, made by putting other elements into a structure from the Materials Project or the Crystallography Open Database and relaxing it with the learned potential PET-OMat", "space_group": "Imma", "cell": {"a": 5.519, "b": 5.536, "c": 7.716}, "sites": [["Ca", "4e", 0, 0.25, 0.619], ["Rh", "4c", 0.25, 0.25, 0.25], ["Au", "4a", 0, 0, 0]]}}, "notes_on_the_results": {"notes": ["The relaxed crystal is itself among the listed phases, one built by analogy with a form of CaRhCu.", "No lower state came from starting with parallel or opposed spins."]}, "run_times": {"relaxation_and_ground_state": ["The learned potential PET-MAD, first guess at the structure, which DFT may not use (6 atoms): 12 s on 4 vCPUs (AMD EPYC).", "Our DFT code, r²SCAN single point, 11 runs: from 8 s (6 atoms, 72 k-points, spin-polarised) to 34 s (12 atoms, 150 k-points, spin-polarised, light settings) on 4 vCPUs (AMD EPYC), summing to 3.0 min.", "Our DFT code, r²SCAN single point, 2 runs (12 atoms, spin-polarised, light settings): 12 s (160 k-points) and 24 s (192 k-points) on 16 vCPUs (AMD EPYC).", "Our DFT code, r²SCAN relaxation (6 atoms, 7×7×7 k-mesh, 4 steps): 16 s on 4 vCPUs (AMD EPYC).", "Our DFT code, r²SCAN single point with band energies (6 atoms, 384 k-points, bands at 280 k-points): 11 s on 16 vCPUs (AMD EPYC).", "Our DFT code, r²SCAN single point with density of states (6 atoms, 6×6×6 k-mesh, 12×12×12 k-mesh for the density of states): 12 s on 4 vCPUs (AMD EPYC).", "Our DFT code, r²SCAN+SOC single point with density of states (6 atoms, 6×6×6 k-mesh, 12×12×12 k-mesh for the density of states): 20 s on 16 vCPUs (AMD EPYC).", "Together these used 32 vCPU-minutes."]}}